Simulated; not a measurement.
{"formula": "AgCd2GaSe4", "space_group": "I-42m", "property": "lattice thermal conductivity", "of": {"temperature_K": 600}, "method": {"name": "the phonons' Boltzmann equation with three-phonon, four-phonon and isotope scattering, and wave-like tunnelling between branches, on forces from r²SCAN+rVV10", "program": "The DFT code, phono3py 4.13 and FourPhonon 1.3, with our own scripts for the force constants", "known_error": "In our tests near 300 K, some in PBEsol, crystals that were too anharmonic for this method or had imaginary modes came out at 0.3 to 4 times the measured value."}, "notes": ["The crystal is taken as perfectly ordered, and any mixing of its elements on one kind of site, as in a solid solution, would usually lower the conductivity, and greatly if their masses differ widely.", "Wavevectors q are in the reciprocal axes of the conventional cell.", "The remaining notes are on the crystal's structure and ground state.", "r²SCAN+rVV10 puts Cu's and Ag's filled d levels too high, so such a compound's gap is typically 0.6 to 1.1 eV too narrow, and can close."], "caution": "Some of these results are doubtful; see the notes after them.", "structure": {"cell": {"a": 6.053, "c": 11.533}, "sites": [["Ag", "2a", 0, 0, 0], ["Cd", "4d", 0, 0.5, 0.25], ["Ga", "2b", 0, 0, 0.5], ["Se", "8i", 0.2334, 0.2334, 0.383]], "relaxed_in": "r²SCAN+rVV10", "starting_structure": "a calculated one from the Alexandria database"}, "values": {"conductivity_W_per_m_K": null}, "ground_state": {"method": "r²SCAN+rVV10", "program": "dft", "energy_above_hull_meV_per_atom": 2, "magnetic_order": "none"}, "notes_on_the_results": {"notes": ["The conductivity isn't settled, since in displacements as large as thermal motion's at 600 K the cubic forces are 32.6% of the harmonic ones, and we trust force constants of the lattice at rest only up to 30%. The fitted force constants give no imaginary phonon.", "Its phonons' widths are on average 9.5% of their frequencies, where we trust this perturbation theory only up to 8%. Without four-phonon scattering, whose calculated rates are unsure once they are so high, the mean width would be 5.8%. The solution itself came to 0.68 W/(m K), as a mean over directions. That and the figures below may be far off, and count as no values. In our tests, crystals that were too anharmonic mostly came out at 0.4 to 0.9 times their measured conductivities, but CuI at 4 times. The force constants were fitted to the forces in 140 randomly displaced supercells, with Born charges found by perturbation theory with r²SCAN.", "By direction, the solution came to 0.68 W/(m K) in the plane of a and b, and 0.69 along c.", "The heat capacity is 1.55 MJ/(m³ K). In displacements as large as classical thermal motion's, the cubic forces are 33% of the harmonic ones. The strongest bonds set that figure, which says little of a loosely held atom. Over all the modes, most of which carry little heat, the phonons' widths are on average 9.5% of their frequencies, and would be 5.8% without four-phonon scattering. Four-phonon collisions make 47% of the scattering of those that carry the heat.", "Half of the heat is carried by phonons below 20 cm⁻¹, and nine tenths below 81, in a spectrum that reaches 257 and whose widest gap runs from 210 to 234. Half is carried by free paths of over 16 nm, in modes that hold 0.47% of the heat capacity. Half is carried by phonons that are faster than 1.7 km/s, and half by those that live longer than 9.9 ps. These medians follow whichever modes still carry the heat, so more scattering can raise them.", "By frequency, in steps of 20 cm⁻¹ from zero, the shares of the heat are 52, 20, 12, 6, 5 and 2%, with 3% above 120. By branch, counted from the lowest at each wavevector, the first 6 carry 33, 27, 10, 2, 5 and 6%, and the other 18 together 18%.", "These are the 8 modes with the largest shares of the heat on this mesh of 1,210 wavevectors, each with its number of equivalent wavevectors, its frequency, speed and lifetime, and their joint share: branch 2 at q = (1/11, 0, 0), ×4, 9 cm⁻¹, 1.8 km/s, 82 ps, 5.7%; branch 1 at q = (1/11, 0, 0), ×4, 9 cm⁻¹, 1.8 km/s, 66 ps, 4.7%; branch 1 at q = (1/11, 0, 1/5), ×8, 10 cm⁻¹, 1.2 km/s, 65 ps, 4.2%; branch 2 at q = (1/11, 0, 1/5), ×8, 17 cm⁻¹, 1.9 km/s, 23 ps, 3.5%; branch 1 at q = (2/11, 1/11, 1/5), ×16, 18 cm⁻¹, 1.7 km/s, 20 ps, 3.2%; branch 3 at q = (0, 0, 1/5), ×2, 20 cm⁻¹, 3.3 km/s, 22 ps, 3.1%; branch 2 at q = (1/11, 1/11, 1/5), ×8, 14 cm⁻¹, 1.5 km/s, 34 ps, 2.7%; branch 1 at q = (1/11, 1/11, 1/5), ×8, 13 cm⁻¹, 1.3 km/s, 43 ps, 2.6%. The modes nearest Γ also stand for the longer waves that the mesh misses, so their shares, and those of the lowest frequencies, depend on the mesh. The four-phonon rates are sampled at random, so the lifetime and share of a mode that is scattered mostly that way can be far off.", "It would be 98% higher without four-phonon scattering, the same with one isotope of each element, and the same by relaxation times, which treat every collision as resisting the flow. The rise without four-phonon scattering is more than those collisions' share suggests, partly since it rests on modes with little other scattering, which are sampled coarsely. Tunnelling between modes gives 24% of it, or 0.16 W/(m K), which is left out of the shares of the heat above. Our own correction for the longest sound waves, which phono3py's mesh samples poorly, gives 12% of the conductivity. In grains of 100 nm, whose walls scatter every phonon, it is 0.55 W/(m K), or 81% as much. Of the heat in those grains, tunnelling aside, half is carried below 26 cm⁻¹ and nine tenths below 88, and the lowest three branches carry 61%. Tunnelling isn't calculated again for the mean values without four-phonon scattering, with one isotope of each element and in grains, but is held at 0.16 W/(m K).", "By the fitted force constants, the lowest optical mode at Γ is 29 cm⁻¹, moving the atoms mostly perpendicular to c, with 39% of its kinetic energy on Ag, 30% on Cd and 30% on Se; and the lowest mode of the waves that double the cell, at q = (1/2, 1/2, 0), is 29 cm⁻¹, with 35% of its kinetic energy on Se, 34% on Cd and 31% on Ag. Under 40 cm⁻¹ the fit can be off by tens of cm⁻¹, and can hide a weak instability.", "At 600 K its phonons are strongly damped. Heat then also shifts their frequencies, which is left out, and can change the value by a third or more.", "A separate calculation of its harmonic spectrum, by frozen waves, found no imaginary mode at its own wavevectors."]}, "run_times": {"this_property": ["Drawing of randomly displaced supercells: 1 s on 4 vCPUs (AMD EPYC).", "r²SCAN+rVV10 single point, 116 runs: from 8 s (32 atoms, 9 k-points) to 45 s (40 atoms, 2×2×2 k-mesh) on 16 vCPUs, summing to 31 min.", "r²SCAN+rVV10 single point, 28 runs (24 atoms): from 19 s (9 k-points) to 30 s (12 k-points) on 4 vCPUs (AMD EPYC), summing to 11 min.", "r²SCAN DFPT permittivity and Born charges with their ground state (8 atoms, 5×5×5 k-mesh, further k-points of its own for the field's response): 40 s on 16 vCPUs (AMD EPYC).", "phono3py and FourPhonon, phonon Boltzmann transport with three-phonon scattering and randomly sampled four-phonon processes, after a fit of force constants to given forces (8 atoms, 1,210 three-phonon q-points): 3.0 min on 16 vCPUs (AMD EPYC).", "Together these used 10 vCPU-hours."]}}